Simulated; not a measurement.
{"formula": "Tl2CaIrO6", "space_group": "P2_1/c", "property": "plasma frequency and Fermi velocity", "method": {"name": "r²SCAN", "program": "The DFT code and BoltzTraP2 26.3.1", "known_error": "In our tests on 28 metals, its plasma frequencies missed the measured ones by 13% in the median and were mostly too high, most of all in the magnets Fe and FeSn, at 1.7 and 2.6 times the measured."}, "notes": ["BoltzTraP2 interpolated the bands from 586 irreducible k-points. The sums over the Fermi surface are at 300 K, without spin–orbit coupling. The plasma frequency is Drude's, unscreened. All electrons are taken to have one mean free path λ, which isn't calculated. Correlations that make electrons heavier are left out.", "These are the figures of the magnetic order that is given, and can change much with that order.", "The remaining notes are on the crystal's structure and ground state.", "Without a U, r²SCAN can turn an insulating oxide or halide with moments into a metal.", "The magnetic orders were compared without spin–orbit coupling, which is strong on Ir, and can change which is lowest.", "r²SCAN can give a metal moments that are too large, or that the real one lacks, and can choose the wrong order."], "structure": {"cell": {"a": 5.641, "b": 5.746, "c": 9.822, "beta": 124.25}, "sites": [["Tl", "4e", 0.2202, 0.0457, 0.7395], ["Ca", "2a", 0, 0, 0], ["Ir", "2d", 0.5, 0, 0.5], ["O", "4e", 0.1642, 0.1861, 0.4416], ["O", "4e", 0.2467, 0.7304, 0.4215], ["O", "4e", 0.4024, 0.0667, 0.2781]], "relaxed_in": "r²SCAN", "starting_structure": "a calculated one from the Alexandria database"}, "values": {"plasma_frequency_eV": 1.67, "rms_fermi_velocity_1e5_m_per_s": 2.7, "resistivity_times_mean_free_path_1e-16_ohm_m2": 54.1, "lowest_plasma_frequency_eV": 1.42, "highest_plasma_frequency_eV": 1.81, "resistivity_times_mean_free_path_along_best_axis_1e-16_ohm_m2": 46.0, "resistivity_times_mean_free_path_along_worst_axis_1e-16_ohm_m2": 72.2, "spin_polarisation_of_current_percent": -24}, "ground_state": {"method": "r²SCAN", "program": "dft", "energy_above_hull_meV_per_atom": 32, "magnetic_order": "ferromagnetic"}, "notes_on_the_results": {"notes": ["The plasma frequency is 1.81 eV along a, 1.77 along b and 1.42 normal to the ab plane, with a root mean square of 1.67.", "The resistivity times λ is 46.0 × 10⁻¹⁶ Ω m² along a, 50.3 along b and 72.2 normal to the ab plane, with a harmonic mean of 54.1.", "The mean plasma frequency is 1.03 eV for the majority spin and 1.32 eV for the minority spin, which add in squares. In these sums the two spins have 0.02 and 0.17 states per eV and atom, with root-mean-square velocities of 5.06 and 2.26 × 10⁵ m/s. With one relaxation time, the current's spin polarisation is 24%, in favour of the minority spin."]}, "run_times": {"this_property": ["r²SCAN single point with band energies, 5 runs (20 atoms, 480 k-points, spin-polarised): from 83 s (bands at 84 k-points) to 2.2 min (bands at 586 k-points) on 16 vCPUs (Intel Xeon), summing to 8.9 min.", "BoltzTraP2, band interpolation and Boltzmann transport, 3 runs (20 atoms, 10 bands): from 4 s (84 irreducible k-points) to 7 s (586 irreducible k-points) on 4 vCPUs (AMD EPYC), summing to 15 s.", "Together these used 2.4 vCPU-hours."]}}